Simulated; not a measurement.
{"material": "amorphous Ge₂₃Sn₁₄Si₆Te₅₇", "family": "selector and phase-change alloys", "design": {"base": "Te", "second": "Si", "second_percent": 6, "third": "Sn", "third_percent": 14, "fourth": "Ge", "fourth_percent": 23}, "nominal_atomic_percent": {"Ge": 23.0, "Si": 6.0, "Sn": 14.0, "Te": 57.0}, "method": "A learned potential (a NEP) cooled 6 melts of about 100 atoms (starting temperature 1200 K) at 0.7 K/ps, under 0.3 GPa, and another, PET-MAD, annealed them. r²SCAN+rVV10 then relaxed each glass's atoms and volume at 0 K. The melts were cooled under a load, which was chosen to bring six trial glasses near their measured densities. So fast a quench leaves more disorder than a real glass has, and the composition may really crystallise or unmix. The cells were relaxed in r²SCAN+rVV10 at one k-point, without spin, first by VASP and then more tightly by our DFT code, which moved a cell's atoms by up to 0.18 Å. The density, the neighbours, the spectrum and HSE06's levels are our DFT code's, of the cells as it left them. The moduli, the formation energy and any dielectric constant are VASP's, of the cells as VASP had left them. A cell counts as relaxed if no force is over 0.15 eV/Å. A learned potential proposes how the ions follow a strain or a field, and directions in which it slides are pinned. That can leave one cell's modulus a fifth too high. The moduli are Voigt's averages, an upper bound. Neighbours are counted within 0.4 Å of the sum of their covalent radii but not across four-membered rings, and their means are over the atoms. The mean bond length averages each kind of bond's median. The formation energy is from the elements' crystals and molecules, whose runs had their own cutoff and k-meshes, with no correction. The electrons' responses are plain r²SCAN's. The spectrum is our DFT code's, of independent electrons on a 2×2×2 mesh, with the empty bands raised by HSE06's shift. Tauc's line is fitted where α is 100,000 to 400,000 per cm. The index is at 1550 nm, from that spectrum alone. The index leaves out the defects' absorption, below the Tauc gap or under 0.25 eV in r²SCAN. A nearly gapless cell's index can be a fifth from the others'. The gap between a cell's HSE06 levels is left out where its gap at Γ in r²SCAN+rVV10 is under 0.25 eV, as such a cell may have a lower state with spin. In plain r²SCAN the mean gap of the cells whose HSE06 gaps are given is 0.37 eV at Γ, but 0.13 eV on the spectrum's mesh, so a gap at Γ can overstate a cell's band gap.", "check_against_measurements": {"summary": "Against measurements on chalcogenide films and glasses, this method's mean error, and its root-mean-square error in a change, were: density 3% low and 4% (32 cases, and 1 with no value); Young's modulus 14% low and 20% (32 cases); index 7% high and 11% (18 cases); dielectric constant κ 4% high and 24% (8 cases, and 2 with no value); Tauc gap 22% low and 29% (27 cases). Over amorphous materials of all sorts, they were 1% high and 2% for 50 bond lengths, and 1% high and 13% for 53 coordination numbers. Between like materials the Tauc gap did no better than predicting no change. There were too few cases to judge dielectric constant κ. No formation energy or thermal conductivity was compared. The check didn't have our DFT code's relaxation, spectra and levels, so the errors with those are untested.", "properties": {"density": {"bar": "met", "least_change_taken_as_resolved": "10%"}, "Young's modulus": {"bar": "missed, with an error in a change of 20%, against a bar of 13% and 44% for predicting no change", "least_change_taken_as_resolved": "22%"}, "refractive index": {"bar": "missed, with an error in a change of 11%, against a bar of 3.5% and 22% for predicting no change", "least_change_taken_as_resolved": "13%"}, "mean bond length": {"bar": "missed, with an error in a change of 2.7% among films, against a bar of 2% and 22% for predicting no change", "least_change_taken_as_resolved": "4%"}, "mean coordination number": {"bar": "missed, with an error in a change of 13% (15% among films), against a bar of 10% and 69% for predicting no change", "least_change_taken_as_resolved": "17%"}}, "failed": {"Tauc gap, between like materials": "an error in a change of 29%, against a bar of 9% and 24% for predicting no change"}}, "caution": "Some of these results are doubtful; see the notes after them.", "density_g_per_cm3": {"mean": 5.491, "standard_error": 0.012, "cells": 5}, "youngs_modulus_gpa": null, "refractive_index": {"mean": 4.371, "standard_error": 0.051, "cells": 5}, "tauc_gap_ev": {"mean": 0.327, "standard_error": 0.045, "cells": 5}, "mean_coordination": {"mean": 2.916, "standard_error": 0.017, "cells": 5}, "mean_bond_length_angstrom": {"mean": 2.772, "standard_error": 0.004, "cells": 5}, "formation_energy_ev_per_atom": {"mean": -0.023, "standard_error": 0.003, "cells": 5}, "reuss_lower_bound_on_youngs_modulus_gpa": null, "neighbours": {"Ge": {"Ge": {"number": 0.278, "median_distance_angstrom": 2.58}, "Si": {"number": 0.061, "median_distance_angstrom": 2.404}, "Sn": {"number": 0.035, "median_distance_angstrom": 2.864}, "Te": {"number": 3.139, "median_distance_angstrom": 2.714}}, "Si": {"Ge": {"number": 0.233, "median_distance_angstrom": 2.404}, "Si": {"number": 0.133, "median_distance_angstrom": 2.33}, "Te": {"number": 3.633, "median_distance_angstrom": 2.53}}, "Sn": {"Ge": {"number": 0.057, "median_distance_angstrom": 2.864}, "Sn": {"number": 0.086, "median_distance_angstrom": 3.092}, "Te": {"number": 3.143, "median_distance_angstrom": 3.008}}, "Te": {"Ge": {"number": 1.267, "median_distance_angstrom": 2.714}, "Si": {"number": 0.382, "median_distance_angstrom": 2.53}, "Sn": {"number": 0.772, "median_distance_angstrom": 3.008}, "Te": {"number": 0.049, "median_distance_angstrom": 2.922}}}, "spectrum": {"note": "Near and below the gap it includes the defect states that so fast a quench leaves. There one cell's transition can dominate, and so coarse a mesh can exaggerate it. Points that those lowest transitions dominate are left out.", "photon_energy_ev": [0.8, 1.3, 1.8, 2.3, 2.8, 3.3], "epsilon_2": [8.691, 9.413, 11.43, 13.508, 15.436, 16.089]}, "each_cells_hse06_gap_between_levels_at_gamma_ev": [null, 0.703, 0.404, 0.549, 0.509], "hse06_shift_of_the_spectrum_ev": 0.241, "each_cells_refractive_index": [4.178, 4.503, 4.422, 4.37, 4.399], "notes_on_the_results": {"why_null": "Values of youngs_modulus_gpa and reuss_lower_bound_on_youngs_modulus_gpa that aren't known to be sound are left out.", "remarks": ["1 of the 6 melts ended with crystallites or stacked layers, and is left out.", "Cell 1 gave no response to a field. As VASP had left it, its gap in r²SCAN is under 0.25 eV, which is too narrow for a finite field.", "Cell 2 gave no response to a field. The electrons didn't reach self-consistency.", "Cell 4 gave no response to a field. As VASP had left it, its gap in r²SCAN is under 0.25 eV, which is too narrow for a finite field.", "HSE06's highest filled and lowest empty levels at Γ may be a defect's.", "HSE06's shift is how much further apart it puts the six levels on each side of the gap, on average, than r²SCAN does.", "Tauc's line is fitted to the cells' mean r²SCAN spectrum of independent electrons, raised by HSE06's shift, where α is 100,000 to 400,000 cm⁻¹.", "The cells that have a spectrum have a mean density of 5.491 g/cm³.", "These cells' mean spectrum absorbs at the index's wavelength (α is about 80,000 cm⁻¹), so that figure is the real part."]}, "run_times": ["melt and quench on a learned NEP in LAMMPS, and an anneal on PET-MAD-S 1.6, 6 runs (100 atoms): 1,119 to 1,356 s each on 4 vCPUs (AMD EPYC).", "r²SCAN+rVV10 relaxation in our DFT code, 5 runs (100 atoms): 92 to 206 s each on 8 vCPUs (AMD EPYC).", "r²SCAN optical spectrum and HSE06 levels in our DFT code, 5 runs (100 atoms): 118 to 221 s each on 16 vCPUs (AMD EPYC)."]}